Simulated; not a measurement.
{"formula": "Y2Ag2Zn3", "space_group": "C2/m", "property": "plasma frequency and Fermi velocity", "method": {"name": "r²SCAN", "program": "The DFT code and BoltzTraP2 26.3.1", "known_error": "In our tests on 28 metals, its plasma frequencies missed the measured ones by 13% in the median and were mostly too high, most of all in the magnets Fe and FeSn, at 1.7 and 2.6 times the measured."}, "notes": ["BoltzTraP2 interpolated the bands from 8572 irreducible k-points. The sums over the Fermi surface are at 300 K, without spin–orbit coupling. The plasma frequency is Drude's, unscreened. All electrons are taken to have one mean free path λ, which isn't calculated. Correlations that make electrons heavier are left out."], "values": {"plasma_frequency_eV": 3.83, "rms_fermi_velocity_1e5_m_per_s": 4.87, "resistivity_times_mean_free_path_1e-16_ohm_m2": 18.2, "lowest_plasma_frequency_eV": 3.16, "highest_plasma_frequency_eV": 4.34, "resistivity_times_mean_free_path_along_best_axis_1e-16_ohm_m2": 15.0, "resistivity_times_mean_free_path_along_worst_axis_1e-16_ohm_m2": 25.0}, "structure": {"cell": {"a": 9.928, "b": 4.545, "c": 6.588, "beta": 111.38}, "sites": [["Y", "4i", 0.3496, 0, 0.2377], ["Ag", "4i", 0.3532, 0, 0.7677], ["Zn", "2a", 0, 0, 0], ["Zn", "4i", 0.0942, 0, 0.4167]], "relaxed_in": "r²SCAN", "starting_structure": "a calculated one from the Alexandria database"}, "ground_state": {"method": "r²SCAN", "program": "dft", "energy_above_hull_meV_per_atom": 58, "magnetic_order": "none"}, "notes_on_the_results": {"notes": ["The plasma frequency is 4.34 eV along b, 3.89 at 7° from [101] and 3.16 at 17° from [10−1], with a root mean square of 3.83. On their own k-mesh, these sums have 0.47 states per eV and atom at the Fermi level.", "The resistivity times λ is 15.0 × 10⁻¹⁶ Ω m² along b, 17.2 at 4° from [101] and 25.0 at 20° from [10−1], with a harmonic mean of 18.2."]}, "run_times": {"this_property": ["r²SCAN single point with band energies, 14 runs (7 atoms, 324 k-points): from 7 s (bands at 320 k-points) to 26 s (bands at 1,516 k-points) on 16 vCPUs (AMD EPYC), summing to 3.9 min.", "BoltzTraP2, band interpolation and Boltzmann transport, 4 runs (7 atoms, 5 bands): from 6 s (144 irreducible k-points) to 59 s (3,033 irreducible k-points) on 4 vCPUs (AMD EPYC), summing to 83 s.", "BoltzTraP2, band interpolation and Boltzmann transport (7 atoms, 5 bands, 8,572 irreducible k-points): 4.0 min on 32 vCPUs (AMD EPYC).", "Together these used 3.3 vCPU-hours."]}}